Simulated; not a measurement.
{"formula": "ZnHfF6", "space_group": "R-3", "property": "effective masses", "method": {"name": "r²SCAN without spin–orbit coupling or phonons, as the bare bands' conductivity masses, averaged over each edge's carriers at 300 K", "program": "The DFT code and BoltzTraP2 26.3.1", "known_error": "In our tests against HSE06 with spin–orbit coupling, r²SCAN's mean masses were 8% off for the electrons of 12 semiconductors and 13% off for the holes of nine, which were mostly too light."}, "notes": ["A carrier's mass is the harmonic mean over directions.", "The distance to the next band is the least at one k-point, among the states within 0.1 eV of the edge.", "Coordinates of k are in the reciprocal axes of the conventional cell.", "The remaining notes are on the crystal's structure and ground state.", "The gap of a halide in r²SCAN is typically 25 to 35% too narrow, by our tests."], "structure": {"cell": {"a": 5.357, "c": 13.991}, "sites": [["Zn", "3a", 0, 0, 0], ["Hf", "3b", 0, 0, 0.5], ["F", "18f", 0.0008, 0.3999, 0.2495]], "relaxed_in": "r²SCAN", "starting_structure": "a calculated one, made by putting other elements into a structure from the Materials Project or the Crystallography Open Database and relaxing it with the learned potential PET-OMat"}, "values": {"electron_mass_mₑ": 0.59, "electron_masses_by_direction_mₑ": {"in the ab plane": 0.6, "along c": 0.57}, "electron_density_of_states_mass_mₑ": 0.58, "effective_density_of_conduction_states_at_300_K_per_cm3": 1.1e+19, "conduction_bottom_at": "Γ", "distance_to_the_next_conduction_band_eV": 0.78, "hole_mass_mₑ": 2.4, "hole_masses_by_direction_mₑ": {"in the ab plane": 2.5, "along c": 2.4}, "hole_density_of_states_mass_mₑ": 10, "effective_density_of_valence_states_at_300_K_per_cm3": 8.1e+20, "valence_top_at": "zone-boundary point k = (0.5, 0, 0.5)", "distance_to_the_next_valence_band_eV": 0.0}, "ground_state": {"method": "r²SCAN", "program": "dft", "energy_above_hull_meV_per_atom": 10, "magnetic_order": "none"}, "run_times": {"this_property": ["r²SCAN single point with band energies (8 atoms, 98 k-points, bands at 78 k-points): 9 s on 4 vCPUs (AMD EPYC).", "r²SCAN single point with band energies, 4 runs (8 atoms, 98 k-points): from 6 s to 11 s (both of those: bands at 320 k-points) on 16 vCPUs (AMD EPYC), summing to 34 s.", "BoltzTraP2, band interpolation and Boltzmann transport (8 atoms, 3 bands, 596 irreducible k-points): 7 s on 4 vCPUs (Intel Xeon).", "Together these used 10 vCPU-minutes."]}}